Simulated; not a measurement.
{"series": "On fluorides and fluorinated surfaces, a metal atom takes 3 OCH₃ in exchange for the surface's halide", "what_changes": "the surface", "about": "These values are gathered from the members' own records, and the series may have further members that aren't given here. A pair of members is compared in the methods that have both. The methods disagree on it if two put it in opposite orders, each by more than any stated margin, and it's otherwise too close to tell if one is within that margin. Signs are counted likewise. A percentage is null where the mean size is within the margin. Agreement between methods doesn't show that they're right.", "quantities": [{"quantity": "the energy to take up the last ligand from its acid, in eV", "methods_and_checks": ["A model of a step in thermal atomic layer etching. Materials and reagents are varied systematically, so this pair needn't be a known or workable etch. Each value is the energy of its equation's right side less the left, so a large positive one is a very unfavourable step. What isn't in square brackets is a gas. Each gas is the one written molecule, though some would condense or form dimers, as those of Al and Ga do strongly. Plane-wave PAW DFT, with no zero-point terms. Learned potentials proposed the structures, r²SCAN+rVV10 converged them, and any other method is a single point on those. RPBE has no dispersion term, so can put a state that dispersion binds, as it does a large adsorbed molecule, far too high. This sort missed our check against the temperatures at which chlorosilanes and TiCl₄ begin to etch fluoride powders, which tests only an order. Over 17 cases, the energy of an atom's whole removal from one flat face in r²SCAN+rVV10 put 28 of 38 like pairs (74%) in the measured order, where the mark was 75% and chance gives 50%. Those cases rest on seven slabs, and no other ligand or sort of surface was tested. With two or more ligands on the atom, one search alone can miss a far lower form. "], "members": [{"member": "AlN(0001), with three F for every four top Al atoms", "note": "[Al with 2 OCH₃] + CH₃OH → [Al with 3 OCH₃] + HF. With 2 OCH₃, 4 of the surface's own F have gone to new sites, and that state's energy includes this, on which the methods can differ much. With 3 OCH₃, 1 of the surface's own F has gone to a new site, and that state's energy includes this, on which the methods can differ much. By a learned potential, the surface with 3 OCH₃ on its Al atom and 3 F fewer is metastable by about 0.9 eV. Its own record lists a doubt.", "r²SCAN+rVV10": 0.1, "HSE06-D3(BJ)": 0.02, "rev-vdW-DF2": 0.09, "RPBE": 0.52, "ωB97M-V": 0.03}, {"member": "GaF₃(01-12) at its fivefold site", "note": "[Ga with 2 OCH₃] + CH₃OH → [Ga with 3 OCH₃] + HF. By a learned potential, the surface with 3 OCH₃ on its Ga atom and 3 F fewer is metastable by about 0.4 eV.", "r²SCAN+rVV10": 0.56, "HSE06-D3(BJ)": 0.65, "rev-vdW-DF2": 0.53, "RPBE": 1.07, "ωB97M-V": 0.5}, {"member": "GaF₃(01-12) at its sixfold site", "note": "[Ga with 2 OCH₃] + CH₃OH → [Ga with 3 OCH₃] + HF. By a learned potential, the surface with 3 OCH₃ on its Ga atom and 3 F fewer is metastable by about 0.5 eV.", "r²SCAN+rVV10": 0.36, "HSE06-D3(BJ)": 0.42, "RPBE": 0.83, "ωB97M-V": 0.32}, {"member": "GaF₃(01-12) with one added GaF₃ unit", "note": "[Ga with 2 OCH₃] + CH₃OH → [Ga with 3 OCH₃] + HF.", "r²SCAN+rVV10": -0.11, "HSE06-D3(BJ)": -0.13, "rev-vdW-DF2": -0.15, "ωB97M-V": -0.15}, {"member": "GaN(0001), with three F for every four top Ga atoms", "note": "[Ga with 2 OCH₃] + CH₃OH → [Ga with 3 OCH₃] + HF. With 2 OCH₃, 1 of the surface's own F has gone to a new site, and that state's energy includes this, on which the methods can differ much. With 3 OCH₃, 1 of the surface's own F has gone to a new site, and that state's energy includes this, on which the methods can differ much. By a learned potential, the surface with 3 OCH₃ on its Ga atom and 3 F fewer is metastable by about 0.7 eV. Its own record lists a doubt.", "r²SCAN+rVV10": 0.0, "HSE06-D3(BJ)": -0.1, "rev-vdW-DF2": -0.1, "ωB97M-V": -0.03}, {"member": "HfF₄(-111)", "note": "[Hf with 2 OCH₃] + CH₃OH → [Hf with 3 OCH₃] + HF. This slab ends otherwise than ZrF₄'s of the same face, with two terminal F on the site for one, so their difference isn't the element's.", "r²SCAN+rVV10": 0.29, "HSE06-D3(BJ)": 0.23, "rev-vdW-DF2": 0.26, "RPBE": 0.45}, {"member": "HfF₄(100)", "note": "[Hf with 2 OCH₃] + CH₃OH → [Hf with 3 OCH₃] + HF. By a learned potential, the surface with 3 OCH₃ on its Hf atom and 3 F fewer is metastable by about 0.3 eV.", "r²SCAN+rVV10": 0.41, "HSE06-D3(BJ)": 0.43, "rev-vdW-DF2": 0.44, "RPBE": 0.94, "ωB97M-V": 0.37}, {"member": "HfF₄(100) with one added HfF₄ unit", "note": "[Hf with 2 OCH₃] + CH₃OH → [Hf with 3 OCH₃] + HF. It starts from a rebuilt surface, 0.09 eV below the prepared one in r²SCAN+rVV10, in which the Hf atom has 6 F as neighbours. HSE06-D3(BJ), rev-vdW-DF2 and above all RPBE put the prepared surface below the rebuilt one, which shifts their values wherever only one side is rebuilt. With 3 OCH₃, the Hf atom has moved 2.9 Å from its place in the rebuilt surface.", "r²SCAN+rVV10": 0.1, "HSE06-D3(BJ)": -0.17, "rev-vdW-DF2": -0.23, "RPBE": -0.53, "ωB97M-V": 0.1}, {"member": "InF₃(01-12)", "note": "[In with 2 OCH₃] + CH₃OH → [In with 3 OCH₃] + HF.", "r²SCAN+rVV10": 0.32, "HSE06-D3(BJ)": 0.29, "rev-vdW-DF2": 0.29, "RPBE": 0.71}, {"member": "LaF₃(0001)", "note": "[La with 2 OCH₃] + CH₃OH → [La with 3 OCH₃] + HF.", "r²SCAN+rVV10": 0.61, "HSE06-D3(BJ)": 0.58, "rev-vdW-DF2": 0.6, "RPBE": 1.03}, {"member": "ScF₃(100) at its fivefold site", "note": "[Sc with 2 OCH₃] + CH₃OH → [Sc with 3 OCH₃] + HF. By a learned potential, the surface with 3 OCH₃ on its Sc atom and 3 F fewer is metastable by about 0.4 eV. Its own record lists a doubt.", "r²SCAN+rVV10": 0.77, "HSE06-D3(BJ)": 0.92, "rev-vdW-DF2": 0.83, "RPBE": 1.37, "ωB97M-V": 0.75}, {"member": "ScF₃(100) at its sixfold site", "note": "[Sc with 2 OCH₃] + CH₃OH → [Sc with 3 OCH₃] + HF. Its own record lists a doubt.", "r²SCAN+rVV10": 0.51, "HSE06-D3(BJ)": 0.52, "rev-vdW-DF2": 0.52, "RPBE": 0.89, "ωB97M-V": 0.53}, {"member": "SnF₄(001)", "note": "[Sn with 2 OCH₃] + CH₃OH → [Sn with 3 OCH₃] + HF.", "HSE06-D3(BJ)": 0.23, "rev-vdW-DF2": 0.09, "RPBE": 0.49, "ωB97M-V": 0.15}, {"member": "YF₃(010)", "note": "[Y with 2 OCH₃] + CH₃OH → [Y with 3 OCH₃] + HF. By a learned potential, the surface with 3 OCH₃ on its Y atom and 3 F fewer is metastable by about 0.3 eV.", "r²SCAN+rVV10": 0.89, "HSE06-D3(BJ)": 0.88, "rev-vdW-DF2": 0.89, "RPBE": 1.42, "ωB97M-V": 0.88}, {"member": "amorphous AlOF", "note": "[Al with 2 OCH₃] + CH₃OH → [Al with 3 OCH₃] + HF. It starts from a rebuilt surface, 0.21 eV below the prepared one in r²SCAN+rVV10, in which the Al atom has 4 F and 2 O as neighbours. An O and an F have also traded sites about 5 Å from that atom, which gives 0.05 eV of that gain. With 2 OCH₃, 1 of the surface's own O has changed site. That state's energy includes this, on which the methods can differ much. With 3 OCH₃, 1 of the surface's own O has changed site. That state's energy includes this, on which the methods can differ much. Its own record lists a doubt.", "HSE06-D3(BJ)": 0.28, "rev-vdW-DF2": 0.33, "RPBE": 0.71, "ωB97M-V": 0.28}, {"member": "amorphous Al₂O₃ with 7.2 F per nm²", "note": "[Al with 2 OCH₃] + CH₃OH → [Al with 3 OCH₃] + HF. With 2 OCH₃, the Al atom has moved 2.9 Å from its site. With 3 OCH₃, the Al atom has moved 2.9 Å from its site. By a learned potential, the surface with 3 OCH₃ on its Al atom and 3 F fewer is metastable by about 0.6 eV. The whole face can rebuild to a lower form. Its own record lists a doubt.", "r²SCAN+rVV10": 0.56, "HSE06-D3(BJ)": 0.46, "rev-vdW-DF2": 0.51, "RPBE": 0.74, "ωB97M-V": 0.51}, {"member": "amorphous HfF₄", "note": "[Hf with 2 OCH₃] + CH₃OH → [Hf with 3 OCH₃] + HF. Its own record lists a doubt.", "r²SCAN+rVV10": 0.31, "RPBE": 0.51, "ωB97M-V": 0.29}, {"member": "amorphous HfO₂ with 6.7 F per nm²", "note": "[Hf with 2 OCH₃] + CH₃OH → [Hf with 3 OCH₃] + HF. It starts from a rebuilt surface, 0.21 eV below the prepared one in r²SCAN+rVV10, in which the Hf atom has 5 F and 1 O as neighbours. An O and an F beside that atom have traded sites. The whole face can rebuild to a lower form. Its own record lists a doubt.", "r²SCAN+rVV10": 0.22, "HSE06-D3(BJ)": 0.16, "rev-vdW-DF2": 0.17, "RPBE": 0.55, "ωB97M-V": 0.16}, {"member": "amorphous ZrF₄", "note": "[Zr with 2 OCH₃] + CH₃OH → [Zr with 3 OCH₃] + HF. By a learned potential, the surface with 3 OCH₃ on its Zr atom and 3 F fewer is metastable by about 0.3 eV. Its own record lists a doubt.", "r²SCAN+rVV10": 0.29, "HSE06-D3(BJ)": 0.3, "RPBE": 0.73, "ωB97M-V": 0.29}, {"member": "fluorinated bixbyite In₂O₃(111), with 3.4 F per nm²", "note": "[In with 2 OCH₃] + CH₃OH → [In with 3 OCH₃] + HF.", "r²SCAN+rVV10": 0.19, "HSE06-D3(BJ)": 0.12, "rev-vdW-DF2": 0.13, "RPBE": 0.48, "ωB97M-V": 0.15}, {"member": "fluorinated bixbyite Y₂O₃(111), with 3.1 F per nm²", "note": "[Y with 2 OCH₃] + CH₃OH → [Y with 3 OCH₃] + HF.", "r²SCAN+rVV10": 0.59, "HSE06-D3(BJ)": 0.49, "rev-vdW-DF2": 0.53, "RPBE": 0.82, "ωB97M-V": 0.53}, {"member": "fluorinated monoclinic HfO₂(-111), with 18.3 F per nm²", "note": "[Hf with 2 OCH₃] + CH₃OH → [Hf with 3 OCH₃] + HF. It starts from a rebuilt surface, 1.19 eV below the prepared one in r²SCAN+rVV10, in which the Hf atom has already come out onto the surface, 6.3 Å from its site, and has 6 F as neighbours. An O and an F have also traded sites 8 Å from that atom, which gives 0.2 eV of that gain. With 2 OCH₃, 1 of the surface's own O has changed site. That state's energy includes this, on which the methods can differ much. With 2 OCH₃, the Hf atom has moved 6.6 Å from its place in the rebuilt surface. With 3 OCH₃, 1 of the surface's own O has changed site. That state's energy includes this, on which the methods can differ much. With 3 OCH₃, the Hf atom has moved 6.5 Å from its place in the rebuilt surface. The whole face can rebuild to a lower form. Its own record lists a doubt.", "HSE06-D3(BJ)": 0.1, "rev-vdW-DF2": 0.12, "ωB97M-V": 0.18}, {"member": "fluorinated monoclinic ZrO₂(-111), with 18.0 F per nm²", "note": "[Zr with 2 OCH₃] + CH₃OH → [Zr with 3 OCH₃] + HF. It starts from a rebuilt surface, 0.85 eV below the prepared one in r²SCAN+rVV10, in which the Zr atom has already come out onto the surface, 6.4 Å from its site, and has 6 F as neighbours. An O and an F have also traded sites 8 Å from that atom, which gives 0.2 eV of that gain. With 2 OCH₃, 1 of the surface's own O has changed site. That state's energy includes this, on which the methods can differ much. With 2 OCH₃, the Zr atom has sunk back towards the slab, which undoes part of the rebuilding. With 3 OCH₃, 1 of the surface's own O has changed site. That state's energy includes this, on which the methods can differ much. With 3 OCH₃, the Zr atom has sunk back towards the slab, which undoes part of the rebuilding. The whole face can rebuild to a lower form. Its own record lists a doubt.", "r²SCAN+rVV10": 0.26, "ωB97M-V": 0.18}, {"member": "fluorinated rutile SnO₂(110), with 9.3 F per nm²", "note": "[Sn with 2 OCH₃] + CH₃OH → [Sn with 3 OCH₃] + HF. With 2 OCH₃, 1 of the surface's own O has changed site. That state's energy includes this, on which the methods can differ much. With 3 OCH₃, 2 of the surface's own O have changed site. That state's energy includes this, on which the methods can differ much. With 3 OCH₃, the Sn atom has moved 2.5 Å from its site, and is already partly removed. By a learned potential, the surface with 3 OCH₃ on its Sn atom and 3 F fewer is metastable by about 2.8 eV. Its own record lists a doubt.", "r²SCAN+rVV10": 1.13, "HSE06-D3(BJ)": 0.91, "rev-vdW-DF2": 0.66, "RPBE": -0.16}, {"member": "fluorinated α-Al₂O₃(0001), with 10.2 F per nm²", "note": "[Al with 2 OCH₃] + CH₃OH → [Al with 3 OCH₃] + HF. It starts from a rebuilt surface, 0.97 eV below the prepared one in r²SCAN+rVV10, in which the Al atom has moved 5.5 Å and has 3 F and 3 O as neighbours. Its own record lists a doubt.", "r²SCAN+rVV10": 0.11, "HSE06-D3(BJ)": 0.03, "rev-vdW-DF2": 0.07, "RPBE": 0.36, "ωB97M-V": 0.04}, {"member": "fluorinated α-Al₂O₃(0001), with 15.3 F per nm²", "note": "[Al with 2 OCH₃] + CH₃OH → [Al with 3 OCH₃] + HF. Its own record lists a doubt.", "r²SCAN+rVV10": 0.49, "HSE06-D3(BJ)": 0.4, "rev-vdW-DF2": 0.47, "ωB97M-V": 0.39}, {"member": "fluorinated β-Ga₂O₃(010), with 11.6 F per nm²", "note": "[Ga with 2 OCH₃] + CH₃OH → [Ga with 3 OCH₃] + HF. The whole face can rebuild to a lower form.", "r²SCAN+rVV10": 0.12, "HSE06-D3(BJ)": 0.1, "rev-vdW-DF2": 0.1, "RPBE": 0.65, "ωB97M-V": 0.05}, {"member": "β-ZrF₄(-111)", "note": "[Zr with 2 OCH₃] + CH₃OH → [Zr with 3 OCH₃] + HF. By a learned potential, the surface with 3 OCH₃ on its Zr atom and 3 F fewer is metastable by about 0.2 eV.", "r²SCAN+rVV10": 0.41, "HSE06-D3(BJ)": 0.39, "rev-vdW-DF2": 0.39, "RPBE": 0.81, "ωB97M-V": 0.37}, {"member": "β-ZrF₄(100)", "note": "[Zr with 2 OCH₃] + CH₃OH → [Zr with 3 OCH₃] + HF. By a learned potential, the surface with 3 OCH₃ on its Zr atom and 3 F fewer is metastable by about 0.3 eV.", "r²SCAN+rVV10": 0.47, "HSE06-D3(BJ)": 0.48, "rev-vdW-DF2": 0.48, "RPBE": 0.95, "ωB97M-V": 0.44}, {"member": "β-ZrF₄(100) with one added ZrF₄ unit", "note": "[Zr with 2 OCH₃] + CH₃OH → [Zr with 3 OCH₃] + HF. It starts from a rebuilt surface, 0.06 eV below the prepared one in r²SCAN+rVV10, in which the Zr atom has 6 F as neighbours. HSE06-D3(BJ), rev-vdW-DF2 and above all RPBE put the prepared surface below the rebuilt one, which shifts their values wherever only one side is rebuilt. With 3 OCH₃, the Zr atom has moved 2.9 Å from its place in the rebuilt surface.", "r²SCAN+rVV10": 0.09, "HSE06-D3(BJ)": 0.01, "rev-vdW-DF2": -0.02, "RPBE": 0.11, "ωB97M-V": 0.09}]}, {"quantity": "the energy to take up the last ligand from another reagent, in eV", "methods_and_checks": ["A model of a step in thermal atomic layer etching. Materials and reagents are varied systematically, so this pair needn't be a known or workable etch. Each value is the energy of its equation's right side less the left, so a large positive one is a very unfavourable step. What isn't in square brackets is a gas. Each gas is the one written molecule, though some would condense or form dimers, as those of Al and Ga do strongly. Plane-wave PAW DFT, with no zero-point terms. Learned potentials proposed the structures, r²SCAN+rVV10 converged them, and any other method is a single point on those. RPBE has no dispersion term, so can put a state that dispersion binds, as it does a large adsorbed molecule, far too high. This sort missed our check against the temperatures at which chlorosilanes and TiCl₄ begin to etch fluoride powders, which tests only an order. Over 17 cases, the energy of an atom's whole removal from one flat face in r²SCAN+rVV10 put 28 of 38 like pairs (74%) in the measured order, where the mark was 75% and chance gives 50%. Those cases rest on seven slabs, and no other ligand or sort of surface was tested. With two or more ligands on the atom, one search alone can miss a far lower form. "], "members": [{"member": "AlN(0001), with three F for every four top Al atoms", "note": "[Al with 2 OCH₃] + Si(CH₃)₃(OCH₃) → [Al with 3 OCH₃] + SiF(CH₃)₃. With 2 OCH₃, 4 of the surface's own F have gone to new sites, and that state's energy includes this, on which the methods can differ much. With 3 OCH₃, 1 of the surface's own F has gone to a new site, and that state's energy includes this, on which the methods can differ much. By a learned potential, the surface with 3 OCH₃ on its Al atom and 3 F fewer is metastable by about 0.9 eV. Its own record lists a doubt.", "r²SCAN+rVV10": -0.45, "HSE06-D3(BJ)": -0.49, "rev-vdW-DF2": -0.41, "RPBE": -0.1, "ωB97M-V": -0.48}, {"member": "GaF₃(01-12) at its fivefold site", "note": "[Ga with 2 OCH₃] + Si(CH₃)₃(OCH₃) → [Ga with 3 OCH₃] + SiF(CH₃)₃. By a learned potential, the surface with 3 OCH₃ on its Ga atom and 3 F fewer is metastable by about 0.4 eV.", "r²SCAN+rVV10": 0.01, "HSE06-D3(BJ)": 0.14, "rev-vdW-DF2": 0.03, "RPBE": 0.46, "ωB97M-V": -0.01}, {"member": "GaF₃(01-12) at its sixfold site", "note": "[Ga with 2 OCH₃] + Si(CH₃)₃(OCH₃) → [Ga with 3 OCH₃] + SiF(CH₃)₃. By a learned potential, the surface with 3 OCH₃ on its Ga atom and 3 F fewer is metastable by about 0.5 eV.", "r²SCAN+rVV10": -0.19, "HSE06-D3(BJ)": -0.09, "rev-vdW-DF2": -0.16, "ωB97M-V": -0.2}, {"member": "GaF₃(01-12) with one added GaF₃ unit", "note": "[Ga with 2 OCH₃] + Si(CH₃)₃(OCH₃) → [Ga with 3 OCH₃] + SiF(CH₃)₃.", "r²SCAN+rVV10": -0.65, "HSE06-D3(BJ)": -0.64, "rev-vdW-DF2": -0.66, "RPBE": -0.4, "ωB97M-V": -0.67}, {"member": "GaN(0001), with three F for every four top Ga atoms", "note": "[Ga with 2 OCH₃] + Si(CH₃)₃(OCH₃) → [Ga with 3 OCH₃] + SiF(CH₃)₃. With 2 OCH₃, 1 of the surface's own F has gone to a new site, and that state's energy includes this, on which the methods can differ much. With 3 OCH₃, 1 of the surface's own F has gone to a new site, and that state's energy includes this, on which the methods can differ much. By a learned potential, the surface with 3 OCH₃ on its Ga atom and 3 F fewer is metastable by about 0.7 eV. Its own record lists a doubt.", "r²SCAN+rVV10": -0.55, "HSE06-D3(BJ)": -0.61, "rev-vdW-DF2": -0.61, "RPBE": -0.41, "ωB97M-V": -0.55}, {"member": "HfF₄(-111)", "note": "[Hf with 2 OCH₃] + Si(CH₃)₃(OCH₃) → [Hf with 3 OCH₃] + SiF(CH₃)₃. This slab ends otherwise than ZrF₄'s of the same face, with two terminal F on the site for one, so their difference isn't the element's.", "r²SCAN+rVV10": -0.26, "HSE06-D3(BJ)": -0.28, "RPBE": -0.17}, {"member": "HfF₄(100)", "note": "[Hf with 2 OCH₃] + Si(CH₃)₃(OCH₃) → [Hf with 3 OCH₃] + SiF(CH₃)₃. By a learned potential, the surface with 3 OCH₃ on its Hf atom and 3 F fewer is metastable by about 0.3 eV.", "r²SCAN+rVV10": -0.13, "HSE06-D3(BJ)": -0.07, "rev-vdW-DF2": -0.07, "RPBE": 0.32, "ωB97M-V": -0.14}, {"member": "HfF₄(100) with one added HfF₄ unit", "note": "[Hf with 2 OCH₃] + Si(CH₃)₃(OCH₃) → [Hf with 3 OCH₃] + SiF(CH₃)₃. It starts from a rebuilt surface, 0.09 eV below the prepared one in r²SCAN+rVV10, in which the Hf atom has 6 F as neighbours. HSE06-D3(BJ), rev-vdW-DF2 and above all RPBE put the prepared surface below the rebuilt one, which shifts their values wherever only one side is rebuilt. With 3 OCH₃, the Hf atom has moved 2.9 Å from its place in the rebuilt surface.", "r²SCAN+rVV10": -0.45, "HSE06-D3(BJ)": -0.68, "rev-vdW-DF2": -0.73, "RPBE": -1.14, "ωB97M-V": -0.42}, {"member": "InF₃(01-12)", "note": "[In with 2 OCH₃] + Si(CH₃)₃(OCH₃) → [In with 3 OCH₃] + SiF(CH₃)₃.", "r²SCAN+rVV10": -0.22, "HSE06-D3(BJ)": -0.22, "RPBE": 0.09}, {"member": "LaF₃(0001)", "note": "[La with 2 OCH₃] + Si(CH₃)₃(OCH₃) → [La with 3 OCH₃] + SiF(CH₃)₃.", "r²SCAN+rVV10": 0.07, "HSE06-D3(BJ)": 0.07, "rev-vdW-DF2": 0.09, "RPBE": 0.42, "ωB97M-V": 0.11}, {"member": "ScF₃(100) at its fivefold site", "note": "[Sc with 2 OCH₃] + Si(CH₃)₃(OCH₃) → [Sc with 3 OCH₃] + SiF(CH₃)₃. By a learned potential, the surface with 3 OCH₃ on its Sc atom and 3 F fewer is metastable by about 0.4 eV. Its own record lists a doubt.", "r²SCAN+rVV10": 0.23, "HSE06-D3(BJ)": 0.41, "rev-vdW-DF2": 0.33, "RPBE": 0.76, "ωB97M-V": 0.23}, {"member": "ScF₃(100) at its sixfold site", "note": "[Sc with 2 OCH₃] + Si(CH₃)₃(OCH₃) → [Sc with 3 OCH₃] + SiF(CH₃)₃. Its own record lists a doubt.", "r²SCAN+rVV10": -0.03, "HSE06-D3(BJ)": 0.01, "rev-vdW-DF2": 0.02, "ωB97M-V": 0.01}, {"member": "SnF₄(001)", "note": "[Sn with 2 OCH₃] + Si(CH₃)₃(OCH₃) → [Sn with 3 OCH₃] + SiF(CH₃)₃.", "HSE06-D3(BJ)": -0.28, "rev-vdW-DF2": -0.41, "RPBE": -0.13, "ωB97M-V": -0.37}, {"member": "YF₃(010)", "note": "[Y with 2 OCH₃] + Si(CH₃)₃(OCH₃) → [Y with 3 OCH₃] + SiF(CH₃)₃. By a learned potential, the surface with 3 OCH₃ on its Y atom and 3 F fewer is metastable by about 0.3 eV.", "HSE06-D3(BJ)": 0.37, "rev-vdW-DF2": 0.39, "RPBE": 0.8, "ωB97M-V": 0.36}, {"member": "amorphous AlOF", "note": "[Al with 2 OCH₃] + Si(CH₃)₃(OCH₃) → [Al with 3 OCH₃] + SiF(CH₃)₃. It starts from a rebuilt surface, 0.21 eV below the prepared one in r²SCAN+rVV10, in which the Al atom has 4 F and 2 O as neighbours. An O and an F have also traded sites about 5 Å from that atom, which gives 0.05 eV of that gain. With 2 OCH₃, 1 of the surface's own O has changed site. That state's energy includes this, on which the methods can differ much. With 3 OCH₃, 1 of the surface's own O has changed site. That state's energy includes this, on which the methods can differ much. Its own record lists a doubt.", "r²SCAN+rVV10": -0.2, "HSE06-D3(BJ)": -0.23, "rev-vdW-DF2": -0.18, "RPBE": 0.1, "ωB97M-V": -0.23}, {"member": "amorphous Al₂O₃ with 7.2 F per nm²", "note": "[Al with 2 OCH₃] + Si(CH₃)₃(OCH₃) → [Al with 3 OCH₃] + SiF(CH₃)₃. With 2 OCH₃, the Al atom has moved 2.9 Å from its site. With 3 OCH₃, the Al atom has moved 2.9 Å from its site. By a learned potential, the surface with 3 OCH₃ on its Al atom and 3 F fewer is metastable by about 0.6 eV. The whole face can rebuild to a lower form. Its own record lists a doubt.", "r²SCAN+rVV10": 0.01, "HSE06-D3(BJ)": -0.05, "rev-vdW-DF2": 0.01, "RPBE": 0.12, "ωB97M-V": -0.01}, {"member": "amorphous HfF₄", "note": "[Hf with 2 OCH₃] + Si(CH₃)₃(OCH₃) → [Hf with 3 OCH₃] + SiF(CH₃)₃. Its own record lists a doubt.", "RPBE": -0.1, "ωB97M-V": -0.23}, {"member": "amorphous HfO₂ with 6.7 F per nm²", "note": "[Hf with 2 OCH₃] + Si(CH₃)₃(OCH₃) → [Hf with 3 OCH₃] + SiF(CH₃)₃. It starts from a rebuilt surface, 0.21 eV below the prepared one in r²SCAN+rVV10, in which the Hf atom has 5 F and 1 O as neighbours. An O and an F beside that atom have traded sites. The whole face can rebuild to a lower form. Its own record lists a doubt.", "r²SCAN+rVV10": -0.33, "HSE06-D3(BJ)": -0.35, "rev-vdW-DF2": -0.33, "RPBE": -0.06, "ωB97M-V": -0.36}, {"member": "amorphous ZrF₄", "note": "[Zr with 2 OCH₃] + Si(CH₃)₃(OCH₃) → [Zr with 3 OCH₃] + SiF(CH₃)₃. By a learned potential, the surface with 3 OCH₃ on its Zr atom and 3 F fewer is metastable by about 0.3 eV. Its own record lists a doubt.", "rev-vdW-DF2": -0.23, "RPBE": 0.11, "ωB97M-V": -0.22}, {"member": "fluorinated bixbyite In₂O₃(111), with 3.4 F per nm²", "note": "[In with 2 OCH₃] + Si(CH₃)₃(OCH₃) → [In with 3 OCH₃] + SiF(CH₃)₃.", "r²SCAN+rVV10": -0.36, "HSE06-D3(BJ)": -0.38, "rev-vdW-DF2": -0.37, "RPBE": -0.14, "ωB97M-V": -0.37}, {"member": "fluorinated bixbyite Y₂O₃(111), with 3.1 F per nm²", "note": "[Y with 2 OCH₃] + Si(CH₃)₃(OCH₃) → [Y with 3 OCH₃] + SiF(CH₃)₃.", "r²SCAN+rVV10": 0.04, "HSE06-D3(BJ)": -0.02, "rev-vdW-DF2": 0.03, "ωB97M-V": 0.01}, {"member": "fluorinated monoclinic HfO₂(-111), with 18.3 F per nm²", "note": "[Hf with 2 OCH₃] + Si(CH₃)₃(OCH₃) → [Hf with 3 OCH₃] + SiF(CH₃)₃. It starts from a rebuilt surface, 1.19 eV below the prepared one in r²SCAN+rVV10, in which the Hf atom has already come out onto the surface, 6.3 Å from its site, and has 6 F as neighbours. An O and an F have also traded sites 8 Å from that atom, which gives 0.2 eV of that gain. With 2 OCH₃, 1 of the surface's own O has changed site. That state's energy includes this, on which the methods can differ much. With 2 OCH₃, the Hf atom has moved 6.6 Å from its place in the rebuilt surface. With 3 OCH₃, 1 of the surface's own O has changed site. That state's energy includes this, on which the methods can differ much. With 3 OCH₃, the Hf atom has moved 6.5 Å from its place in the rebuilt surface. The whole face can rebuild to a lower form. Its own record lists a doubt.", "HSE06-D3(BJ)": -0.41, "rev-vdW-DF2": -0.38}, {"member": "fluorinated monoclinic ZrO₂(-111), with 18.0 F per nm²", "note": "[Zr with 2 OCH₃] + Si(CH₃)₃(OCH₃) → [Zr with 3 OCH₃] + SiF(CH₃)₃. It starts from a rebuilt surface, 0.85 eV below the prepared one in r²SCAN+rVV10, in which the Zr atom has already come out onto the surface, 6.4 Å from its site, and has 6 F as neighbours. An O and an F have also traded sites 8 Å from that atom, which gives 0.2 eV of that gain. With 2 OCH₃, 1 of the surface's own O has changed site. That state's energy includes this, on which the methods can differ much. With 2 OCH₃, the Zr atom has sunk back towards the slab, which undoes part of the rebuilding. With 3 OCH₃, 1 of the surface's own O has changed site. That state's energy includes this, on which the methods can differ much. With 3 OCH₃, the Zr atom has sunk back towards the slab, which undoes part of the rebuilding. The whole face can rebuild to a lower form. Its own record lists a doubt.", "r²SCAN+rVV10": -0.29, "HSE06-D3(BJ)": -0.3}, {"member": "fluorinated rutile SnO₂(110), with 9.3 F per nm²", "note": "[Sn with 2 OCH₃] + Si(CH₃)₃(OCH₃) → [Sn with 3 OCH₃] + SiF(CH₃)₃. With 2 OCH₃, 1 of the surface's own O has changed site. That state's energy includes this, on which the methods can differ much. With 3 OCH₃, 2 of the surface's own O have changed site. That state's energy includes this, on which the methods can differ much. With 3 OCH₃, the Sn atom has moved 2.5 Å from its site, and is already partly removed. By a learned potential, the surface with 3 OCH₃ on its Sn atom and 3 F fewer is metastable by about 2.8 eV. Its own record lists a doubt.", "r²SCAN+rVV10": 0.59, "HSE06-D3(BJ)": 0.4, "rev-vdW-DF2": 0.16, "RPBE": -0.77}, {"member": "fluorinated α-Al₂O₃(0001), with 10.2 F per nm²", "note": "[Al with 2 OCH₃] + Si(CH₃)₃(OCH₃) → [Al with 3 OCH₃] + SiF(CH₃)₃. It starts from a rebuilt surface, 0.97 eV below the prepared one in r²SCAN+rVV10, in which the Al atom has moved 5.5 Å and has 3 F and 3 O as neighbours. Its own record lists a doubt.", "r²SCAN+rVV10": -0.44, "HSE06-D3(BJ)": -0.48, "rev-vdW-DF2": -0.43, "ωB97M-V": -0.48}, {"member": "fluorinated α-Al₂O₃(0001), with 15.3 F per nm²", "note": "[Al with 2 OCH₃] + Si(CH₃)₃(OCH₃) → [Al with 3 OCH₃] + SiF(CH₃)₃. Its own record lists a doubt.", "r²SCAN+rVV10": -0.06, "HSE06-D3(BJ)": -0.1, "rev-vdW-DF2": -0.03, "RPBE": 0.36, "ωB97M-V": -0.13}, {"member": "fluorinated β-Ga₂O₃(010), with 11.6 F per nm²", "note": "[Ga with 2 OCH₃] + Si(CH₃)₃(OCH₃) → [Ga with 3 OCH₃] + SiF(CH₃)₃. The whole face can rebuild to a lower form.", "r²SCAN+rVV10": -0.43, "HSE06-D3(BJ)": -0.41, "rev-vdW-DF2": -0.4, "RPBE": 0.04, "ωB97M-V": -0.46}, {"member": "β-ZrF₄(-111)", "note": "[Zr with 2 OCH₃] + Si(CH₃)₃(OCH₃) → [Zr with 3 OCH₃] + SiF(CH₃)₃. By a learned potential, the surface with 3 OCH₃ on its Zr atom and 3 F fewer is metastable by about 0.2 eV.", "r²SCAN+rVV10": -0.14, "HSE06-D3(BJ)": -0.12, "rev-vdW-DF2": -0.11, "RPBE": 0.19, "ωB97M-V": -0.15}, {"member": "β-ZrF₄(100)", "note": "[Zr with 2 OCH₃] + Si(CH₃)₃(OCH₃) → [Zr with 3 OCH₃] + SiF(CH₃)₃. By a learned potential, the surface with 3 OCH₃ on its Zr atom and 3 F fewer is metastable by about 0.3 eV.", "r²SCAN+rVV10": -0.08, "HSE06-D3(BJ)": -0.03, "rev-vdW-DF2": -0.03, "RPBE": 0.33, "ωB97M-V": -0.07}, {"member": "β-ZrF₄(100) with one added ZrF₄ unit", "note": "[Zr with 2 OCH₃] + Si(CH₃)₃(OCH₃) → [Zr with 3 OCH₃] + SiF(CH₃)₃. It starts from a rebuilt surface, 0.06 eV below the prepared one in r²SCAN+rVV10, in which the Zr atom has 6 F as neighbours. HSE06-D3(BJ), rev-vdW-DF2 and above all RPBE put the prepared surface below the rebuilt one, which shifts their values wherever only one side is rebuilt. With 3 OCH₃, the Zr atom has moved 2.9 Å from its place in the rebuilt surface.", "r²SCAN+rVV10": -0.45, "HSE06-D3(BJ)": -0.5, "rev-vdW-DF2": -0.53, "RPBE": -0.5, "ωB97M-V": -0.42}]}, {"quantity": "the energy for the atom to leave with its ligands, in eV", "methods_and_checks": ["A model of a step in thermal atomic layer etching. Materials and reagents are varied systematically, so this pair needn't be a known or workable etch. Each value is the energy of its equation's right side less the left, so a large positive one is a very unfavourable step. What isn't in square brackets is a gas. Each gas is the one written molecule, though some would condense or form dimers, as those of Al and Ga do strongly. Plane-wave PAW DFT, with no zero-point terms. Learned potentials proposed the structures, r²SCAN+rVV10 converged them, and any other method is a single point on those. RPBE has no dispersion term, so can put a state that dispersion binds, as it does a large adsorbed molecule, far too high. This sort missed our check against the temperatures at which chlorosilanes and TiCl₄ begin to etch fluoride powders, which tests only an order. Over 17 cases, the energy of an atom's whole removal from one flat face in r²SCAN+rVV10 put 28 of 38 like pairs (74%) in the measured order, where the mark was 75% and chance gives 50%. Those cases rest on seven slabs, and no other ligand or sort of surface was tested. With two or more ligands on the atom, one search alone can miss a far lower form. "], "members": [{"member": "GaF₃(01-12) at its fivefold site", "note": "[Ga with 3 OCH₃] → [vacancy] + Ga(OCH₃)₃. By a learned potential, the surface with 3 OCH₃ on its Ga atom and 3 F fewer is metastable by about 0.4 eV. In r²SCAN+rVV10 the vacancy can heal by 1.1 eV.", "r²SCAN+rVV10": 4.99, "HSE06-D3(BJ)": 4.34, "rev-vdW-DF2": 3.97, "RPBE": 1.39, "ωB97M-V": 4.93}, {"member": "GaF₃(01-12) at its sixfold site", "note": "[Ga with 3 OCH₃] → [vacancy] + Ga(OCH₃)₃. By a learned potential, the surface with 3 OCH₃ on its Ga atom and 3 F fewer is metastable by about 0.5 eV. In r²SCAN+rVV10 the vacancy can heal by 1.0 eV.", "r²SCAN+rVV10": 5.37, "HSE06-D3(BJ)": 4.74, "rev-vdW-DF2": 4.34, "RPBE": 1.77, "ωB97M-V": 5.23}, {"member": "GaF₃(01-12) with one added GaF₃ unit", "note": "[Ga with 3 OCH₃] → [vacancy] + Ga(OCH₃)₃.", "r²SCAN+rVV10": 4.5, "HSE06-D3(BJ)": 4.03, "rev-vdW-DF2": 3.68, "RPBE": 1.66, "ωB97M-V": 4.43}, {"member": "HfF₄(-111)", "note": "[Hf with 3 OCH₃] → [vacancy] + HfF(OCH₃)₃. This slab ends otherwise than ZrF₄'s of the same face, with two terminal F on the site for one, so their difference isn't the element's.", "r²SCAN+rVV10": 3.7, "HSE06-D3(BJ)": 3.52, "rev-vdW-DF2": 3.07, "RPBE": 1.3, "ωB97M-V": 3.65}, {"member": "HfF₄(100)", "note": "[Hf with 3 OCH₃] → [vacancy] + HfF(OCH₃)₃. By a learned potential, the surface with 3 OCH₃ on its Hf atom and 3 F fewer is metastable by about 0.3 eV.", "r²SCAN+rVV10": 4.35, "HSE06-D3(BJ)": 3.83, "rev-vdW-DF2": 3.34, "RPBE": 0.66, "ωB97M-V": 4.4}, {"member": "HfF₄(100) with one added HfF₄ unit", "note": "[Hf with 3 OCH₃] → [vacancy] + HfF(OCH₃)₃. It starts from a rebuilt surface, 0.09 eV below the prepared one in r²SCAN+rVV10, in which the Hf atom has 6 F as neighbours. HSE06-D3(BJ), rev-vdW-DF2 and above all RPBE put the prepared surface below the rebuilt one, which shifts their values wherever only one side is rebuilt. With 3 OCH₃, the Hf atom has moved 2.9 Å from its place in the rebuilt surface.", "r²SCAN+rVV10": 3.3, "HSE06-D3(BJ)": 2.89, "rev-vdW-DF2": 2.62, "RPBE": 0.56, "ωB97M-V": 3.32}, {"member": "InF₃(01-12)", "note": "[In with 3 OCH₃] → [vacancy] + In(OCH₃)₃.", "r²SCAN+rVV10": 5.24, "HSE06-D3(BJ)": 4.82, "rev-vdW-DF2": 4.25, "RPBE": 2.09, "ωB97M-V": 5.18}, {"member": "LaF₃(0001)", "note": "[La with 3 OCH₃] → [vacancy] + La(OCH₃)₃.", "r²SCAN+rVV10": 6.59, "HSE06-D3(BJ)": 6.21, "rev-vdW-DF2": 5.63, "RPBE": 2.52, "ωB97M-V": 6.81}, {"member": "ScF₃(100) at its fivefold site", "note": "[Sc with 3 OCH₃] → [vacancy] + Sc(OCH₃)₃. By a learned potential, the surface with 3 OCH₃ on its Sc atom and 3 F fewer is metastable by about 0.4 eV. In r²SCAN+rVV10 the vacancy can heal by 0.5 eV. Its own record lists a doubt.", "r²SCAN+rVV10": 5.03, "HSE06-D3(BJ)": 5.15, "rev-vdW-DF2": 4.61, "RPBE": 3.33, "ωB97M-V": 5.11}, {"member": "ScF₃(100) at its sixfold site", "note": "[Sc with 3 OCH₃] → [vacancy] + Sc(OCH₃)₃. Its own record lists a doubt.", "r²SCAN+rVV10": 4.86, "HSE06-D3(BJ)": 5.2, "rev-vdW-DF2": 4.55, "RPBE": 3.61, "ωB97M-V": 4.88}, {"member": "SnF₄(001)", "note": "[Sn with 3 OCH₃] → [vacancy] + SnF(OCH₃)₃.", "r²SCAN+rVV10": 4.97, "HSE06-D3(BJ)": 4.35, "rev-vdW-DF2": 3.85, "RPBE": 1.29, "ωB97M-V": 4.78}, {"member": "YF₃(010)", "note": "[Y with 3 OCH₃] → [vacancy] + Y(OCH₃)₃. By a learned potential, the surface with 3 OCH₃ on its Y atom and 3 F fewer is metastable by about 0.3 eV.", "r²SCAN+rVV10": 6.41, "HSE06-D3(BJ)": 5.82, "rev-vdW-DF2": 5.41, "RPBE": 2.34, "ωB97M-V": 6.52}, {"member": "amorphous AlOF", "note": "[Al with 3 OCH₃] → [vacancy] + Al(OCH₃)₃. It starts from a rebuilt surface, 0.21 eV below the prepared one in r²SCAN+rVV10, in which the Al atom has 4 F and 2 O as neighbours. An O and an F have also traded sites about 5 Å from that atom, which gives 0.05 eV of that gain. With 3 OCH₃, 1 of the surface's own O has changed site. That state's energy includes this, on which the methods can differ much. Around the vacancy, 1 of the surface's own O has changed site. That state's energy includes this, on which the methods can differ much. In r²SCAN+rVV10 the vacancy can heal by 0.8 eV. Its own record lists a doubt.", "r²SCAN+rVV10": 6.48, "HSE06-D3(BJ)": 6.26, "rev-vdW-DF2": 5.66, "RPBE": 3.28, "ωB97M-V": 6.44}, {"member": "amorphous Al₂O₃ with 7.2 F per nm²", "note": "[Al with 3 OCH₃] → [vacancy] + Al(OCH₃)₃. With 3 OCH₃, the Al atom has moved 2.9 Å from its site. By a learned potential, the surface with 3 OCH₃ on its Al atom and 3 F fewer is metastable by about 0.6 eV. The whole face can rebuild to a lower form. Its own record lists a doubt.", "r²SCAN+rVV10": 3.84, "HSE06-D3(BJ)": 3.79, "rev-vdW-DF2": 3.44, "RPBE": 2.04, "ωB97M-V": 3.86}, {"member": "amorphous HfF₄", "note": "[Hf with 3 OCH₃] → [vacancy] + HfF(OCH₃)₃. Its own record lists a doubt.", "r²SCAN+rVV10": 3.91, "HSE06-D3(BJ)": 3.62, "rev-vdW-DF2": 3.14, "RPBE": 1.02, "ωB97M-V": 3.95}, {"member": "amorphous HfO₂ with 6.7 F per nm²", "note": "[Hf with 3 OCH₃] → [vacancy] + HfF(OCH₃)₃. It starts from a rebuilt surface, 0.21 eV below the prepared one in r²SCAN+rVV10, in which the Hf atom has 5 F and 1 O as neighbours. An O and an F beside that atom have traded sites. Around the vacancy, 1 of the surface's own O has changed site. That state's energy includes this, on which the methods can differ much. The whole face can rebuild to a lower form. Its own record lists a doubt.", "r²SCAN+rVV10": 5.41, "HSE06-D3(BJ)": 5.17, "rev-vdW-DF2": 4.51, "RPBE": 2.07, "ωB97M-V": 5.62}, {"member": "amorphous ZrF₄", "note": "[Zr with 3 OCH₃] → [vacancy] + ZrF(OCH₃)₃. By a learned potential, the surface with 3 OCH₃ on its Zr atom and 3 F fewer is metastable by about 0.3 eV. Its own record lists a doubt.", "r²SCAN+rVV10": 3.79, "HSE06-D3(BJ)": 3.54, "rev-vdW-DF2": 3.2, "ωB97M-V": 3.73}, {"member": "fluorinated bixbyite In₂O₃(111), with 3.4 F per nm²", "note": "[In with 3 OCH₃] → [vacancy] + In(OCH₃)₃.", "r²SCAN+rVV10": 7.33, "HSE06-D3(BJ)": 6.98, "rev-vdW-DF2": 6.28, "RPBE": 3.91, "ωB97M-V": 7.48}, {"member": "fluorinated bixbyite Y₂O₃(111), with 3.1 F per nm²", "note": "[Y with 3 OCH₃] → [vacancy] + Y(OCH₃)₃.", "r²SCAN+rVV10": 8.62, "HSE06-D3(BJ)": 8.54, "rev-vdW-DF2": 7.81, "RPBE": 5.35, "ωB97M-V": 9.01}, {"member": "fluorinated monoclinic HfO₂(-111), with 18.3 F per nm²", "note": "[Hf with 3 OCH₃] → [vacancy] + HfF(OCH₃)₃. It starts from a rebuilt surface, 1.19 eV below the prepared one in r²SCAN+rVV10, in which the Hf atom has already come out onto the surface, 6.3 Å from its site, and has 6 F as neighbours. An O and an F have also traded sites 8 Å from that atom, which gives 0.2 eV of that gain. With 3 OCH₃, 1 of the surface's own O has changed site. That state's energy includes this, on which the methods can differ much. With 3 OCH₃, the Hf atom has moved 6.5 Å from its place in the rebuilt surface. The whole face can rebuild to a lower form. Its own record lists a doubt.", "r²SCAN+rVV10": 3.92, "HSE06-D3(BJ)": 3.6, "rev-vdW-DF2": 3.03, "RPBE": 0.12, "ωB97M-V": 4.07}, {"member": "fluorinated monoclinic ZrO₂(-111), with 18.0 F per nm²", "note": "[Zr with 3 OCH₃] → [vacancy] + ZrF(OCH₃)₃. It starts from a rebuilt surface, 0.85 eV below the prepared one in r²SCAN+rVV10, in which the Zr atom has already come out onto the surface, 6.4 Å from its site, and has 6 F as neighbours. An O and an F have also traded sites 8 Å from that atom, which gives 0.2 eV of that gain. With 3 OCH₃, 1 of the surface's own O has changed site. That state's energy includes this, on which the methods can differ much. With 3 OCH₃, the Zr atom has sunk back towards the slab, which undoes part of the rebuilding. The whole face can rebuild to a lower form. Its own record lists a doubt.", "r²SCAN+rVV10": 3.9, "HSE06-D3(BJ)": 3.45, "rev-vdW-DF2": 2.76, "ωB97M-V": 4.02}, {"member": "fluorinated rutile SnO₂(110), with 9.3 F per nm²", "note": "[Sn with 3 OCH₃] → [vacancy] + SnF(OCH₃)₃. With 3 OCH₃, 2 of the surface's own O have changed site. That state's energy includes this, on which the methods can differ much. With 3 OCH₃, the Sn atom has moved 2.5 Å from its site, and is already partly removed. By a learned potential, the surface with 3 OCH₃ on its Sn atom and 3 F fewer is metastable by about 2.8 eV. Its own record lists a doubt.", "r²SCAN+rVV10": 3.88, "HSE06-D3(BJ)": 3.82, "rev-vdW-DF2": 3.12, "ωB97M-V": 3.91}, {"member": "fluorinated α-Al₂O₃(0001), with 10.2 F per nm²", "note": "[Al with 3 OCH₃] → [vacancy] + Al(OCH₃)₃. It starts from a rebuilt surface, 0.97 eV below the prepared one in r²SCAN+rVV10, in which the Al atom has moved 5.5 Å and has 3 F and 3 O as neighbours. Its own record lists a doubt.", "r²SCAN+rVV10": 6.34, "HSE06-D3(BJ)": 6.33, "rev-vdW-DF2": 5.79, "RPBE": 4.07, "ωB97M-V": 6.32}, {"member": "fluorinated α-Al₂O₃(0001), with 15.3 F per nm²", "note": "[Al with 3 OCH₃] → [vacancy] + Al(OCH₃)₃. Its own record lists a doubt.", "r²SCAN+rVV10": 5.46, "HSE06-D3(BJ)": 5.37, "rev-vdW-DF2": 4.62, "RPBE": 1.93, "ωB97M-V": 5.49}, {"member": "fluorinated β-Ga₂O₃(010), with 11.6 F per nm²", "note": "[Ga with 3 OCH₃] → [vacancy] + Ga(OCH₃)₃. In r²SCAN+rVV10 the vacancy can heal by 1.2 eV. The whole face can rebuild to a lower form.", "r²SCAN+rVV10": 5.91, "HSE06-D3(BJ)": 5.35, "rev-vdW-DF2": 4.96, "RPBE": 2.24, "ωB97M-V": 5.97}, {"member": "β-ZrF₄(-111)", "note": "[Zr with 3 OCH₃] → [vacancy] + ZrF(OCH₃)₃. By a learned potential, the surface with 3 OCH₃ on its Zr atom and 3 F fewer is metastable by about 0.2 eV.", "r²SCAN+rVV10": 3.31, "HSE06-D3(BJ)": 2.88, "rev-vdW-DF2": 2.53, "RPBE": 0.26, "ωB97M-V": 3.29}, {"member": "β-ZrF₄(100)", "note": "[Zr with 3 OCH₃] → [vacancy] + ZrF(OCH₃)₃. By a learned potential, the surface with 3 OCH₃ on its Zr atom and 3 F fewer is metastable by about 0.3 eV.", "r²SCAN+rVV10": 4.1, "HSE06-D3(BJ)": 3.66, "rev-vdW-DF2": 3.17, "RPBE": 0.49, "ωB97M-V": 4.12}, {"member": "β-ZrF₄(100) with one added ZrF₄ unit", "note": "[Zr with 3 OCH₃] → [vacancy] + ZrF(OCH₃)₃. It starts from a rebuilt surface, 0.06 eV below the prepared one in r²SCAN+rVV10, in which the Zr atom has 6 F as neighbours. HSE06-D3(BJ), rev-vdW-DF2 and above all RPBE put the prepared surface below the rebuilt one, which shifts their values wherever only one side is rebuilt. With 3 OCH₃, the Zr atom has moved 2.9 Å from its place in the rebuilt surface.", "r²SCAN+rVV10": 3.14, "HSE06-D3(BJ)": 2.74, "rev-vdW-DF2": 2.49, "RPBE": 0.43, "ωB97M-V": 3.1}]}, {"quantity": "the energy of the whole removal from this site, in eV", "methods_and_checks": ["A model of a step in thermal atomic layer etching. Materials and reagents are varied systematically, so this pair needn't be a known or workable etch. Each value is the energy of its equation's right side less the left, so a large positive one is a very unfavourable step. What isn't in square brackets is a gas. Each gas is the one written molecule, though some would condense or form dimers, as those of Al and Ga do strongly. Plane-wave PAW DFT, with no zero-point terms. Learned potentials proposed the structures, r²SCAN+rVV10 converged them, and any other method is a single point on those. RPBE has no dispersion term, so can put a state that dispersion binds, as it does a large adsorbed molecule, far too high. This sort missed our check against the temperatures at which chlorosilanes and TiCl₄ begin to etch fluoride powders, which tests only an order. Over 17 cases, the energy of an atom's whole removal from one flat face in r²SCAN+rVV10 put 28 of 38 like pairs (74%) in the measured order, where the mark was 75% and chance gives 50%. Those cases rest on seven slabs, and no other ligand or sort of surface was tested. With two or more ligands on the atom, one search alone can miss a far lower form. "], "members": [{"member": "GaF₃(01-12) at its fivefold site", "note": "[surface] + 3 CH₃OH → [vacancy] + Ga(OCH₃)₃ + 3 HF. In r²SCAN+rVV10 the vacancy can heal by 1.1 eV.", "r²SCAN+rVV10": 5.57, "HSE06-D3(BJ)": 5.01, "rev-vdW-DF2": 4.46, "RPBE": 3.26, "ωB97M-V": 5.34}, {"member": "GaF₃(01-12) at its sixfold site", "note": "[surface] + 3 CH₃OH → [vacancy] + Ga(OCH₃)₃ + 3 HF. In r²SCAN+rVV10 the vacancy can heal by 1.0 eV.", "r²SCAN+rVV10": 5.48, "HSE06-D3(BJ)": 4.88, "rev-vdW-DF2": 4.36, "RPBE": 3.04, "ωB97M-V": 5.18}, {"member": "GaF₃(01-12) with one added GaF₃ unit", "note": "[surface] + 3 CH₃OH → [vacancy] + Ga(OCH₃)₃ + 3 HF.", "r²SCAN+rVV10": 3.81, "HSE06-D3(BJ)": 3.26, "rev-vdW-DF2": 2.89, "RPBE": 1.93, "ωB97M-V": 3.59}, {"member": "HfF₄(-111)", "note": "[surface] + 3 CH₃OH → [vacancy] + HfF(OCH₃)₃ + 3 HF. This slab ends otherwise than ZrF₄'s of the same face, with two terminal F on the site for one, so their difference isn't the element's.", "r²SCAN+rVV10": 4.27, "HSE06-D3(BJ)": 3.97, "rev-vdW-DF2": 3.58, "RPBE": 2.64, "ωB97M-V": 4.18}, {"member": "HfF₄(100)", "note": "[surface] + 3 CH₃OH → [vacancy] + HfF(OCH₃)₃ + 3 HF.", "r²SCAN+rVV10": 4.96, "HSE06-D3(BJ)": 4.41, "rev-vdW-DF2": 3.93, "RPBE": 2.28, "ωB97M-V": 4.92}, {"member": "HfF₄(100) with one added HfF₄ unit", "note": "[surface] + 3 CH₃OH → [vacancy] + HfF(OCH₃)₃ + 3 HF. It starts from a rebuilt surface, 0.09 eV below the prepared one in r²SCAN+rVV10, in which the Hf atom has 6 F as neighbours. HSE06-D3(BJ), rev-vdW-DF2 and above all RPBE put the prepared surface below the rebuilt one, which shifts their values wherever only one side is rebuilt.", "r²SCAN+rVV10": 3.52, "HSE06-D3(BJ)": 2.78, "rev-vdW-DF2": 2.5, "ωB97M-V": 3.5}, {"member": "InF₃(01-12)", "note": "[surface] + 3 CH₃OH → [vacancy] + In(OCH₃)₃ + 3 HF.", "r²SCAN+rVV10": 5.92, "HSE06-D3(BJ)": 5.41, "rev-vdW-DF2": 4.78, "RPBE": 3.65, "ωB97M-V": 5.75}, {"member": "LaF₃(0001)", "note": "[surface] + 3 CH₃OH → [vacancy] + La(OCH₃)₃ + 3 HF.", "r²SCAN+rVV10": 8.29, "HSE06-D3(BJ)": 7.73, "rev-vdW-DF2": 7.2, "RPBE": 5.09, "ωB97M-V": 8.47}, {"member": "ScF₃(100) at its fivefold site", "note": "[surface] + 3 CH₃OH → [vacancy] + Sc(OCH₃)₃ + 3 HF. In r²SCAN+rVV10 the vacancy can heal by 0.5 eV. Its own record lists a doubt.", "r²SCAN+rVV10": 6.66, "HSE06-D3(BJ)": 7.04, "rev-vdW-DF2": 6.32, "RPBE": 6.29, "ωB97M-V": 6.68}, {"member": "ScF₃(100) at its sixfold site", "note": "[surface] + 3 CH₃OH → [vacancy] + Sc(OCH₃)₃ + 3 HF. Its own record lists a doubt.", "r²SCAN+rVV10": 6.19, "HSE06-D3(BJ)": 6.59, "rev-vdW-DF2": 5.88, "RPBE": 5.92, "ωB97M-V": 6.18}, {"member": "SnF₄(001)", "note": "[surface] + 3 CH₃OH → [vacancy] + SnF(OCH₃)₃ + 3 HF.", "r²SCAN+rVV10": 5.41, "HSE06-D3(BJ)": 4.8, "rev-vdW-DF2": 4.01, "RPBE": 2.45, "ωB97M-V": 5.09}, {"member": "YF₃(010)", "note": "[surface] + 3 CH₃OH → [vacancy] + Y(OCH₃)₃ + 3 HF.", "r²SCAN+rVV10": 8.34, "HSE06-D3(BJ)": 7.63, "rev-vdW-DF2": 7.29, "RPBE": 5.37, "ωB97M-V": 8.39}, {"member": "amorphous AlOF", "note": "[surface] + 3 CH₃OH → [vacancy] + Al(OCH₃)₃ + 3 HF. It starts from a rebuilt surface, 0.21 eV below the prepared one in r²SCAN+rVV10, in which the Al atom has 4 F and 2 O as neighbours. An O and an F have also traded sites about 5 Å from that atom, which gives 0.05 eV of that gain. Around the vacancy, 1 of the surface's own O has changed site. That state's energy includes this, on which the methods can differ much. In r²SCAN+rVV10 the vacancy can heal by 0.8 eV. Its own record lists a doubt.", "r²SCAN+rVV10": 7.13, "HSE06-D3(BJ)": 6.71, "rev-vdW-DF2": 6.07, "RPBE": 4.46, "ωB97M-V": 6.91}, {"member": "amorphous Al₂O₃ with 7.2 F per nm²", "note": "[surface] + 3 CH₃OH → [vacancy] + Al(OCH₃)₃ + 3 HF. The whole face can rebuild to a lower form. Its own record lists a doubt.", "r²SCAN+rVV10": 4.88, "HSE06-D3(BJ)": 4.68, "rev-vdW-DF2": 4.25, "RPBE": 3.42, "ωB97M-V": 4.66}, {"member": "amorphous HfF₄", "note": "[surface] + 3 CH₃OH → [vacancy] + HfF(OCH₃)₃ + 3 HF. Its own record lists a doubt.", "r²SCAN+rVV10": 4.31, "HSE06-D3(BJ)": 3.9, "rev-vdW-DF2": 3.46, "RPBE": 2.19, "ωB97M-V": 4.29}, {"member": "amorphous HfO₂ with 6.7 F per nm²", "note": "[surface] + 3 CH₃OH → [vacancy] + HfF(OCH₃)₃ + 3 HF. It starts from a rebuilt surface, 0.21 eV below the prepared one in r²SCAN+rVV10, in which the Hf atom has 5 F and 1 O as neighbours. An O and an F beside that atom have traded sites. Around the vacancy, 1 of the surface's own O has changed site. That state's energy includes this, on which the methods can differ much. The whole face can rebuild to a lower form. Its own record lists a doubt.", "r²SCAN+rVV10": 5.84, "HSE06-D3(BJ)": 5.44, "rev-vdW-DF2": 4.87, "RPBE": 3.45, "ωB97M-V": 5.9}, {"member": "amorphous ZrF₄", "note": "[surface] + 3 CH₃OH → [vacancy] + ZrF(OCH₃)₃ + 3 HF. Its own record lists a doubt.", "r²SCAN+rVV10": 4.33, "HSE06-D3(BJ)": 3.94, "rev-vdW-DF2": 3.65, "ωB97M-V": 4.26}, {"member": "fluorinated bixbyite In₂O₃(111), with 3.4 F per nm²", "note": "[surface] + 3 CH₃OH → [vacancy] + In(OCH₃)₃ + 3 HF.", "r²SCAN+rVV10": 7.71, "HSE06-D3(BJ)": 7.17, "rev-vdW-DF2": 6.47, "RPBE": 5.04, "ωB97M-V": 7.76}, {"member": "fluorinated bixbyite Y₂O₃(111), with 3.1 F per nm²", "note": "[surface] + 3 CH₃OH → [vacancy] + Y(OCH₃)₃ + 3 HF.", "r²SCAN+rVV10": 10.34, "HSE06-D3(BJ)": 9.97, "rev-vdW-DF2": 9.36, "RPBE": 7.7, "ωB97M-V": 10.57}, {"member": "fluorinated monoclinic HfO₂(-111), with 18.3 F per nm²", "note": "[surface] + 3 CH₃OH → [vacancy] + HfF(OCH₃)₃ + 3 HF. It starts from a rebuilt surface, 1.19 eV below the prepared one in r²SCAN+rVV10, in which the Hf atom has already come out onto the surface, 6.3 Å from its site, and has 6 F as neighbours. An O and an F have also traded sites 8 Å from that atom, which gives 0.2 eV of that gain. The whole face can rebuild to a lower form. Its own record lists a doubt.", "r²SCAN+rVV10": 4.09, "HSE06-D3(BJ)": 3.77, "rev-vdW-DF2": 3.42, "RPBE": 2.5, "ωB97M-V": 4.1}, {"member": "fluorinated monoclinic ZrO₂(-111), with 18.0 F per nm²", "note": "[surface] + 3 CH₃OH → [vacancy] + ZrF(OCH₃)₃ + 3 HF. It starts from a rebuilt surface, 0.85 eV below the prepared one in r²SCAN+rVV10, in which the Zr atom has already come out onto the surface, 6.4 Å from its site, and has 6 F as neighbours. An O and an F have also traded sites 8 Å from that atom, which gives 0.2 eV of that gain. The whole face can rebuild to a lower form. Its own record lists a doubt.", "r²SCAN+rVV10": 4.01, "HSE06-D3(BJ)": 3.67, "rev-vdW-DF2": 3.36, "RPBE": 2.38, "ωB97M-V": 3.99}, {"member": "fluorinated rutile SnO₂(110), with 9.3 F per nm²", "note": "[surface] + 3 CH₃OH → [vacancy] + SnF(OCH₃)₃ + 3 HF. Its own record lists a doubt.", "r²SCAN+rVV10": 6.8, "HSE06-D3(BJ)": 6.49, "rev-vdW-DF2": 5.42, "RPBE": 3.65, "ωB97M-V": 6.78}, {"member": "fluorinated α-Al₂O₃(0001), with 10.2 F per nm²", "note": "[surface] + 3 CH₃OH → [vacancy] + Al(OCH₃)₃ + 3 HF. It starts from a rebuilt surface, 0.97 eV below the prepared one in r²SCAN+rVV10, in which the Al atom has moved 5.5 Å and has 3 F and 3 O as neighbours. Its own record lists a doubt.", "r²SCAN+rVV10": 6.01, "HSE06-D3(BJ)": 5.76, "rev-vdW-DF2": 5.37, "RPBE": 4.53, "ωB97M-V": 5.8}, {"member": "fluorinated α-Al₂O₃(0001), with 15.3 F per nm²", "note": "[surface] + 3 CH₃OH → [vacancy] + Al(OCH₃)₃ + 3 HF. Its own record lists a doubt.", "r²SCAN+rVV10": 6.41, "HSE06-D3(BJ)": 6.07, "rev-vdW-DF2": 5.49, "RPBE": 4.11, "ωB97M-V": 6.17}, {"member": "fluorinated β-Ga₂O₃(010), with 11.6 F per nm²", "note": "[surface] + 3 CH₃OH → [vacancy] + Ga(OCH₃)₃ + 3 HF. In r²SCAN+rVV10 the vacancy can heal by 1.2 eV. The whole face can rebuild to a lower form.", "r²SCAN+rVV10": 5.78, "HSE06-D3(BJ)": 5.13, "rev-vdW-DF2": 4.71, "RPBE": 3.19, "ωB97M-V": 5.7}, {"member": "β-ZrF₄(-111)", "note": "[surface] + 3 CH₃OH → [vacancy] + ZrF(OCH₃)₃ + 3 HF.", "r²SCAN+rVV10": 4.1, "HSE06-D3(BJ)": 3.62, "rev-vdW-DF2": 3.29, "RPBE": 2.02, "ωB97M-V": 4.03}, {"member": "β-ZrF₄(100)", "note": "[surface] + 3 CH₃OH → [vacancy] + ZrF(OCH₃)₃ + 3 HF.", "r²SCAN+rVV10": 4.81, "HSE06-D3(BJ)": 4.3, "rev-vdW-DF2": 3.83, "RPBE": 2.14, "ωB97M-V": 4.78}, {"member": "β-ZrF₄(100) with one added ZrF₄ unit", "note": "[surface] + 3 CH₃OH → [vacancy] + ZrF(OCH₃)₃ + 3 HF. It starts from a rebuilt surface, 0.06 eV below the prepared one in r²SCAN+rVV10, in which the Zr atom has 6 F as neighbours. HSE06-D3(BJ), rev-vdW-DF2 and above all RPBE put the prepared surface below the rebuilt one, which shifts their values wherever only one side is rebuilt.", "r²SCAN+rVV10": 3.46, "HSE06-D3(BJ)": 2.74, "rev-vdW-DF2": 2.47, "ωB97M-V": 3.4}]}, {"quantity": "the energy of the whole removal from the bulk crystal, in eV", "methods_and_checks": ["A model of a step in thermal atomic layer etching. Materials and reagents are varied systematically, so this pair needn't be a known or workable etch. Each value is the energy of its equation's right side less the left, so a large positive one is a very unfavourable step. What isn't in square brackets is a gas. Each gas is the one written molecule, though some would condense or form dimers, as those of Al and Ga do strongly. Plane-wave PAW DFT, with no zero-point terms. Learned potentials proposed the structures, r²SCAN+rVV10 converged them, and any other method is a single point on those. RPBE has no dispersion term, so can put a state that dispersion binds, as it does a large adsorbed molecule, far too high. This sort missed our check against the temperatures at which chlorosilanes and TiCl₄ begin to etch fluoride powders, which tests only an order. Over 17 cases, the energy of an atom's whole removal from one flat face in r²SCAN+rVV10 put 28 of 38 like pairs (74%) in the measured order, where the mark was 75% and chance gives 50%. Those cases rest on seven slabs, and no other ligand or sort of surface was tested. With two or more ligands on the atom, one search alone can miss a far lower form. "], "members": [{"member": "GaF₃(01-12) at its fivefold site", "note": "[Ga's share of the crystal] + 3 CH₃OH → Ga(OCH₃)₃ + 3 HF. It doesn't depend on the face.", "r²SCAN+rVV10": 3.74, "HSE06-D3(BJ)": 3.31, "rev-vdW-DF2": 2.95, "RPBE": 2.12, "ωB97M-V": 3.55}, {"member": "GaF₃(01-12) at its sixfold site", "note": "[Ga's share of the crystal] + 3 CH₃OH → Ga(OCH₃)₃ + 3 HF. It doesn't depend on the face.", "r²SCAN+rVV10": 3.74, "HSE06-D3(BJ)": 3.31, "rev-vdW-DF2": 2.95, "RPBE": 2.12, "ωB97M-V": 3.55}, {"member": "GaF₃(01-12) with one added GaF₃ unit", "note": "[Ga's share of the crystal] + 3 CH₃OH → Ga(OCH₃)₃ + 3 HF. It doesn't depend on the face.", "r²SCAN+rVV10": 3.74, "HSE06-D3(BJ)": 3.31, "rev-vdW-DF2": 2.95, "RPBE": 2.12, "ωB97M-V": 3.55}, {"member": "HfF₄(-111)", "note": "[Hf's share of the crystal] + 3 CH₃OH → HfF(OCH₃)₃ + 3 HF. It doesn't depend on the face.", "r²SCAN+rVV10": 4.04, "HSE06-D3(BJ)": 3.56, "rev-vdW-DF2": 3.21, "RPBE": 1.96, "ωB97M-V": 4.01}, {"member": "HfF₄(100)", "note": "[Hf's share of the crystal] + 3 CH₃OH → HfF(OCH₃)₃ + 3 HF. It doesn't depend on the face.", "r²SCAN+rVV10": 4.04, "HSE06-D3(BJ)": 3.56, "rev-vdW-DF2": 3.21, "RPBE": 1.96, "ωB97M-V": 4.01}, {"member": "HfF₄(100) with one added HfF₄ unit", "note": "[Hf's share of the crystal] + 3 CH₃OH → HfF(OCH₃)₃ + 3 HF. It doesn't depend on the face.", "r²SCAN+rVV10": 4.04, "HSE06-D3(BJ)": 3.56, "rev-vdW-DF2": 3.21, "RPBE": 1.96, "ωB97M-V": 4.01}, {"member": "InF₃(01-12)", "note": "[In's share of the crystal] + 3 CH₃OH → In(OCH₃)₃ + 3 HF. It doesn't depend on the face.", "r²SCAN+rVV10": 4.73, "HSE06-D3(BJ)": 4.33, "rev-vdW-DF2": 3.87, "RPBE": 3.11, "ωB97M-V": 4.59}, {"member": "LaF₃(0001)", "note": "[La's share of the crystal] + 3 CH₃OH → La(OCH₃)₃ + 3 HF. It doesn't depend on the face.", "r²SCAN+rVV10": 6.55, "HSE06-D3(BJ)": 6.26, "rev-vdW-DF2": 5.81, "RPBE": 4.43, "ωB97M-V": 6.7}, {"member": "ScF₃(100) at its fivefold site", "note": "[Sc's share of the crystal] + 3 CH₃OH → Sc(OCH₃)₃ + 3 HF. It doesn't depend on the face. Its own record lists a doubt.", "r²SCAN+rVV10": 5.38, "HSE06-D3(BJ)": 5.21, "rev-vdW-DF2": 4.81, "RPBE": 4.2, "ωB97M-V": 5.38}, {"member": "ScF₃(100) at its sixfold site", "note": "[Sc's share of the crystal] + 3 CH₃OH → Sc(OCH₃)₃ + 3 HF. It doesn't depend on the face. Its own record lists a doubt.", "r²SCAN+rVV10": 5.38, "HSE06-D3(BJ)": 5.21, "rev-vdW-DF2": 4.81, "RPBE": 4.2, "ωB97M-V": 5.38}, {"member": "SnF₄(001)", "note": "[Sn's share of the crystal] + 3 CH₃OH → SnF(OCH₃)₃ + 3 HF. It doesn't depend on the face.", "r²SCAN+rVV10": 2.98, "HSE06-D3(BJ)": 2.5, "rev-vdW-DF2": 2.2, "RPBE": 1.28, "ωB97M-V": 2.76}, {"member": "YF₃(010)", "note": "[Y's share of the crystal] + 3 CH₃OH → Y(OCH₃)₃ + 3 HF. It doesn't depend on the face.", "r²SCAN+rVV10": 6.59, "HSE06-D3(BJ)": 6.16, "rev-vdW-DF2": 5.81, "RPBE": 4.48, "ωB97M-V": 6.55}, {"member": "β-ZrF₄(-111)", "note": "[Zr's share of the crystal] + 3 CH₃OH → ZrF(OCH₃)₃ + 3 HF. It doesn't depend on the face.", "r²SCAN+rVV10": 3.95, "HSE06-D3(BJ)": 3.49, "rev-vdW-DF2": 3.15, "RPBE": 1.87, "ωB97M-V": 3.91}, {"member": "β-ZrF₄(100)", "note": "[Zr's share of the crystal] + 3 CH₃OH → ZrF(OCH₃)₃ + 3 HF. It doesn't depend on the face.", "r²SCAN+rVV10": 3.95, "HSE06-D3(BJ)": 3.49, "rev-vdW-DF2": 3.15, "RPBE": 1.87, "ωB97M-V": 3.91}, {"member": "β-ZrF₄(100) with one added ZrF₄ unit", "note": "[Zr's share of the crystal] + 3 CH₃OH → ZrF(OCH₃)₃ + 3 HF. It doesn't depend on the face.", "r²SCAN+rVV10": 3.95, "HSE06-D3(BJ)": 3.49, "rev-vdW-DF2": 3.15, "RPBE": 1.87, "ωB97M-V": 3.91}], "agreement": {"margin": 0.03, "all methods but RPBE": {"on_each_member's_sign": {"agree": 15, "disagree": 0}, "on_each_pair's_order": {"agree": 94, "disagree": 1, "too_close_to_tell": 10}}, "all methods": {"on_each_member's_sign": {"agree": 15, "disagree": 0}, "on_each_pair's_order": {"agree": 76, "disagree": 19, "too_close_to_tell": 10}}, "HSE06-D3(BJ) against r²SCAN+rVV10": {"on_each_member's_sign": {"agree": 15, "disagree": 0}, "on_each_pair's_order": {"agree": 94, "disagree": 1, "too_close_to_tell": 10}, "mean_difference": -0.403, "mean_absolute_difference_as_percent_of_the_mean_size": 9.1, "mean_absolute_difference_in_changes_between_members_as_percent_of_their_mean_size": 9.2}, "rev-vdW-DF2 against r²SCAN+rVV10": {"on_each_member's_sign": {"agree": 15, "disagree": 0}, "on_each_pair's_order": {"agree": 94, "disagree": 0, "too_close_to_tell": 11}, "mean_difference": -0.771, "mean_absolute_difference_as_percent_of_the_mean_size": 17.3, "mean_absolute_difference_in_changes_between_members_as_percent_of_their_mean_size": 7.3}, "ωB97M-V against r²SCAN+rVV10": {"on_each_member's_sign": {"agree": 15, "disagree": 0}, "on_each_pair's_order": {"agree": 94, "disagree": 1, "too_close_to_tell": 10}, "mean_difference": -0.0687, "mean_absolute_difference_as_percent_of_the_mean_size": 2.0, "mean_absolute_difference_in_changes_between_members_as_percent_of_their_mean_size": 9.5}, "RPBE against r²SCAN+rVV10": {"on_each_member's_sign": {"agree": 15, "disagree": 0}, "on_each_pair's_order": {"agree": 77, "disagree": 18, "too_close_to_tell": 10}, "mean_difference": -1.82, "mean_absolute_difference_as_percent_of_the_mean_size": 40.8, "mean_absolute_difference_in_changes_between_members_as_percent_of_their_mean_size": 31.9}}}, {"quantity": "the energy of the whole removal from this site by that reagent, in eV", "methods_and_checks": ["A model of a step in thermal atomic layer etching. Materials and reagents are varied systematically, so this pair needn't be a known or workable etch. Each value is the energy of its equation's right side less the left, so a large positive one is a very unfavourable step. What isn't in square brackets is a gas. Each gas is the one written molecule, though some would condense or form dimers, as those of Al and Ga do strongly. Plane-wave PAW DFT, with no zero-point terms. Learned potentials proposed the structures, r²SCAN+rVV10 converged them, and any other method is a single point on those. RPBE has no dispersion term, so can put a state that dispersion binds, as it does a large adsorbed molecule, far too high. This sort missed our check against the temperatures at which chlorosilanes and TiCl₄ begin to etch fluoride powders, which tests only an order. Over 17 cases, the energy of an atom's whole removal from one flat face in r²SCAN+rVV10 put 28 of 38 like pairs (74%) in the measured order, where the mark was 75% and chance gives 50%. Those cases rest on seven slabs, and no other ligand or sort of surface was tested. With two or more ligands on the atom, one search alone can miss a far lower form. "], "members": [{"member": "GaF₃(01-12) at its fivefold site", "note": "[surface] + 3 Si(CH₃)₃(OCH₃) → [vacancy] + Ga(OCH₃)₃ + 3 SiF(CH₃)₃. In r²SCAN+rVV10 the vacancy can heal by 1.1 eV.", "r²SCAN+rVV10": 3.93, "HSE06-D3(BJ)": 3.48, "rev-vdW-DF2": 2.96, "RPBE": 1.42, "ωB97M-V": 3.79}, {"member": "GaF₃(01-12) at its sixfold site", "note": "[surface] + 3 Si(CH₃)₃(OCH₃) → [vacancy] + Ga(OCH₃)₃ + 3 SiF(CH₃)₃. In r²SCAN+rVV10 the vacancy can heal by 1.0 eV.", "r²SCAN+rVV10": 3.84, "HSE06-D3(BJ)": 3.36, "rev-vdW-DF2": 2.85, "RPBE": 1.19, "ωB97M-V": 3.63}, {"member": "GaF₃(01-12) with one added GaF₃ unit", "note": "[surface] + 3 Si(CH₃)₃(OCH₃) → [vacancy] + Ga(OCH₃)₃ + 3 SiF(CH₃)₃.", "r²SCAN+rVV10": 2.17, "HSE06-D3(BJ)": 1.74, "rev-vdW-DF2": 1.38, "RPBE": 0.08, "ωB97M-V": 2.05}, {"member": "HfF₄(-111)", "note": "[surface] + 3 Si(CH₃)₃(OCH₃) → [vacancy] + HfF(OCH₃)₃ + 3 SiF(CH₃)₃. This slab ends otherwise than ZrF₄'s of the same face, with two terminal F on the site for one, so their difference isn't the element's.", "r²SCAN+rVV10": 2.64, "HSE06-D3(BJ)": 2.45, "rev-vdW-DF2": 2.07, "RPBE": 0.79, "ωB97M-V": 2.64}, {"member": "HfF₄(100)", "note": "[surface] + 3 Si(CH₃)₃(OCH₃) → [vacancy] + HfF(OCH₃)₃ + 3 SiF(CH₃)₃.", "r²SCAN+rVV10": 3.32, "HSE06-D3(BJ)": 2.88, "rev-vdW-DF2": 2.42, "RPBE": 0.44, "ωB97M-V": 3.37}, {"member": "HfF₄(100) with one added HfF₄ unit", "note": "[surface] + 3 Si(CH₃)₃(OCH₃) → [vacancy] + HfF(OCH₃)₃ + 3 SiF(CH₃)₃. It starts from a rebuilt surface, 0.09 eV below the prepared one in r²SCAN+rVV10, in which the Hf atom has 6 F as neighbours. HSE06-D3(BJ), rev-vdW-DF2 and above all RPBE put the prepared surface below the rebuilt one, which shifts their values wherever only one side is rebuilt.", "r²SCAN+rVV10": 1.89, "HSE06-D3(BJ)": 1.26, "ωB97M-V": 1.95}, {"member": "InF₃(01-12)", "note": "[surface] + 3 Si(CH₃)₃(OCH₃) → [vacancy] + In(OCH₃)₃ + 3 SiF(CH₃)₃.", "r²SCAN+rVV10": 4.28, "HSE06-D3(BJ)": 3.89, "rev-vdW-DF2": 3.27, "RPBE": 1.81, "ωB97M-V": 4.21}, {"member": "LaF₃(0001)", "note": "[surface] + 3 Si(CH₃)₃(OCH₃) → [vacancy] + La(OCH₃)₃ + 3 SiF(CH₃)₃.", "r²SCAN+rVV10": 6.65, "HSE06-D3(BJ)": 6.21, "rev-vdW-DF2": 5.7, "RPBE": 3.25, "ωB97M-V": 6.92}, {"member": "ScF₃(100) at its fivefold site", "note": "[surface] + 3 Si(CH₃)₃(OCH₃) → [vacancy] + Sc(OCH₃)₃ + 3 SiF(CH₃)₃. In r²SCAN+rVV10 the vacancy can heal by 0.5 eV. Its own record lists a doubt.", "r²SCAN+rVV10": 5.02, "HSE06-D3(BJ)": 5.52, "rev-vdW-DF2": 4.81, "RPBE": 4.44, "ωB97M-V": 5.13}, {"member": "ScF₃(100) at its sixfold site", "note": "[surface] + 3 Si(CH₃)₃(OCH₃) → [vacancy] + Sc(OCH₃)₃ + 3 SiF(CH₃)₃. Its own record lists a doubt.", "r²SCAN+rVV10": 4.55, "HSE06-D3(BJ)": 5.06, "rev-vdW-DF2": 4.37, "RPBE": 4.07, "ωB97M-V": 4.64}, {"member": "SnF₄(001)", "note": "[surface] + 3 Si(CH₃)₃(OCH₃) → [vacancy] + SnF(OCH₃)₃ + 3 SiF(CH₃)₃.", "r²SCAN+rVV10": 3.77, "HSE06-D3(BJ)": 3.28, "rev-vdW-DF2": 2.5, "RPBE": 0.6, "ωB97M-V": 3.54}, {"member": "YF₃(010)", "note": "[surface] + 3 Si(CH₃)₃(OCH₃) → [vacancy] + Y(OCH₃)₃ + 3 SiF(CH₃)₃.", "r²SCAN+rVV10": 6.7, "HSE06-D3(BJ)": 6.1, "rev-vdW-DF2": 5.78, "RPBE": 3.53, "ωB97M-V": 6.84}, {"member": "amorphous AlOF", "note": "[surface] + 3 Si(CH₃)₃(OCH₃) → [vacancy] + Al(OCH₃)₃ + 3 SiF(CH₃)₃. It starts from a rebuilt surface, 0.21 eV below the prepared one in r²SCAN+rVV10, in which the Al atom has 4 F and 2 O as neighbours. An O and an F have also traded sites about 5 Å from that atom, which gives 0.05 eV of that gain. Around the vacancy, 1 of the surface's own O has changed site. That state's energy includes this, on which the methods can differ much. In r²SCAN+rVV10 the vacancy can heal by 0.8 eV. Its own record lists a doubt.", "r²SCAN+rVV10": 5.49, "HSE06-D3(BJ)": 5.18, "rev-vdW-DF2": 4.57, "RPBE": 2.61, "ωB97M-V": 5.36}, {"member": "amorphous Al₂O₃ with 7.2 F per nm²", "note": "[surface] + 3 Si(CH₃)₃(OCH₃) → [vacancy] + Al(OCH₃)₃ + 3 SiF(CH₃)₃. The whole face can rebuild to a lower form. Its own record lists a doubt.", "r²SCAN+rVV10": 3.24, "HSE06-D3(BJ)": 3.16, "rev-vdW-DF2": 2.74, "RPBE": 1.57, "ωB97M-V": 3.11}, {"member": "amorphous HfF₄", "note": "[surface] + 3 Si(CH₃)₃(OCH₃) → [vacancy] + HfF(OCH₃)₃ + 3 SiF(CH₃)₃. Its own record lists a doubt.", "r²SCAN+rVV10": 2.67, "HSE06-D3(BJ)": 2.38, "rev-vdW-DF2": 1.95, "ωB97M-V": 2.74}, {"member": "amorphous HfO₂ with 6.7 F per nm²", "note": "[surface] + 3 Si(CH₃)₃(OCH₃) → [vacancy] + HfF(OCH₃)₃ + 3 SiF(CH₃)₃. It starts from a rebuilt surface, 0.21 eV below the prepared one in r²SCAN+rVV10, in which the Hf atom has 5 F and 1 O as neighbours. An O and an F beside that atom have traded sites. Around the vacancy, 1 of the surface's own O has changed site. That state's energy includes this, on which the methods can differ much. The whole face can rebuild to a lower form. Its own record lists a doubt.", "r²SCAN+rVV10": 4.2, "HSE06-D3(BJ)": 3.92, "rev-vdW-DF2": 3.36, "RPBE": 1.6, "ωB97M-V": 4.35}, {"member": "amorphous ZrF₄", "note": "[surface] + 3 Si(CH₃)₃(OCH₃) → [vacancy] + ZrF(OCH₃)₃ + 3 SiF(CH₃)₃. Its own record lists a doubt.", "r²SCAN+rVV10": 2.69, "HSE06-D3(BJ)": 2.41, "rev-vdW-DF2": 2.14, "ωB97M-V": 2.71}, {"member": "fluorinated bixbyite In₂O₃(111), with 3.4 F per nm²", "note": "[surface] + 3 Si(CH₃)₃(OCH₃) → [vacancy] + In(OCH₃)₃ + 3 SiF(CH₃)₃.", "r²SCAN+rVV10": 6.08, "HSE06-D3(BJ)": 5.65, "rev-vdW-DF2": 4.96, "RPBE": 3.19, "ωB97M-V": 6.21}, {"member": "fluorinated bixbyite Y₂O₃(111), with 3.1 F per nm²", "note": "[surface] + 3 Si(CH₃)₃(OCH₃) → [vacancy] + Y(OCH₃)₃ + 3 SiF(CH₃)₃.", "r²SCAN+rVV10": 8.7, "HSE06-D3(BJ)": 8.44, "rev-vdW-DF2": 7.85, "RPBE": 5.86, "ωB97M-V": 9.02}, {"member": "fluorinated monoclinic HfO₂(-111), with 18.3 F per nm²", "note": "[surface] + 3 Si(CH₃)₃(OCH₃) → [vacancy] + HfF(OCH₃)₃ + 3 SiF(CH₃)₃. It starts from a rebuilt surface, 1.19 eV below the prepared one in r²SCAN+rVV10, in which the Hf atom has already come out onto the surface, 6.3 Å from its site, and has 6 F as neighbours. An O and an F have also traded sites 8 Å from that atom, which gives 0.2 eV of that gain. The whole face can rebuild to a lower form. Its own record lists a doubt.", "r²SCAN+rVV10": 2.45, "HSE06-D3(BJ)": 2.24, "rev-vdW-DF2": 1.91, "RPBE": 0.66, "ωB97M-V": 2.55}, {"member": "fluorinated monoclinic ZrO₂(-111), with 18.0 F per nm²", "note": "[surface] + 3 Si(CH₃)₃(OCH₃) → [vacancy] + ZrF(OCH₃)₃ + 3 SiF(CH₃)₃. It starts from a rebuilt surface, 0.85 eV below the prepared one in r²SCAN+rVV10, in which the Zr atom has already come out onto the surface, 6.4 Å from its site, and has 6 F as neighbours. An O and an F have also traded sites 8 Å from that atom, which gives 0.2 eV of that gain. The whole face can rebuild to a lower form. Its own record lists a doubt.", "r²SCAN+rVV10": 2.38, "HSE06-D3(BJ)": 2.14, "rev-vdW-DF2": 1.85, "RPBE": 0.54, "ωB97M-V": 2.44}, {"member": "fluorinated rutile SnO₂(110), with 9.3 F per nm²", "note": "[surface] + 3 Si(CH₃)₃(OCH₃) → [vacancy] + SnF(OCH₃)₃ + 3 SiF(CH₃)₃. Its own record lists a doubt.", "r²SCAN+rVV10": 5.16, "HSE06-D3(BJ)": 4.97, "rev-vdW-DF2": 3.91, "RPBE": 1.81, "ωB97M-V": 5.23}, {"member": "fluorinated α-Al₂O₃(0001), with 10.2 F per nm²", "note": "[surface] + 3 Si(CH₃)₃(OCH₃) → [vacancy] + Al(OCH₃)₃ + 3 SiF(CH₃)₃. It starts from a rebuilt surface, 0.97 eV below the prepared one in r²SCAN+rVV10, in which the Al atom has moved 5.5 Å and has 3 F and 3 O as neighbours. Its own record lists a doubt.", "r²SCAN+rVV10": 4.37, "HSE06-D3(BJ)": 4.23, "rev-vdW-DF2": 3.86, "RPBE": 2.68, "ωB97M-V": 4.25}, {"member": "fluorinated α-Al₂O₃(0001), with 15.3 F per nm²", "note": "[surface] + 3 Si(CH₃)₃(OCH₃) → [vacancy] + Al(OCH₃)₃ + 3 SiF(CH₃)₃. Its own record lists a doubt.", "r²SCAN+rVV10": 4.78, "HSE06-D3(BJ)": 4.55, "rev-vdW-DF2": 3.98, "RPBE": 2.27, "ωB97M-V": 4.62}, {"member": "fluorinated β-Ga₂O₃(010), with 11.6 F per nm²", "note": "[surface] + 3 Si(CH₃)₃(OCH₃) → [vacancy] + Ga(OCH₃)₃ + 3 SiF(CH₃)₃. In r²SCAN+rVV10 the vacancy can heal by 1.2 eV. The whole face can rebuild to a lower form.", "r²SCAN+rVV10": 4.14, "HSE06-D3(BJ)": 3.6, "rev-vdW-DF2": 3.21, "RPBE": 1.34, "ωB97M-V": 4.15}, {"member": "β-ZrF₄(-111)", "note": "[surface] + 3 Si(CH₃)₃(OCH₃) → [vacancy] + ZrF(OCH₃)₃ + 3 SiF(CH₃)₃.", "r²SCAN+rVV10": 2.46, "HSE06-D3(BJ)": 2.1, "rev-vdW-DF2": 1.78, "RPBE": 0.17, "ωB97M-V": 2.48}, {"member": "β-ZrF₄(100)", "note": "[surface] + 3 Si(CH₃)₃(OCH₃) → [vacancy] + ZrF(OCH₃)₃ + 3 SiF(CH₃)₃.", "r²SCAN+rVV10": 3.17, "HSE06-D3(BJ)": 2.78, "rev-vdW-DF2": 2.32, "RPBE": 0.3, "ωB97M-V": 3.23}, {"member": "β-ZrF₄(100) with one added ZrF₄ unit", "note": "[surface] + 3 Si(CH₃)₃(OCH₃) → [vacancy] + ZrF(OCH₃)₃ + 3 SiF(CH₃)₃. It starts from a rebuilt surface, 0.06 eV below the prepared one in r²SCAN+rVV10, in which the Zr atom has 6 F as neighbours. HSE06-D3(BJ), rev-vdW-DF2 and above all RPBE put the prepared surface below the rebuilt one, which shifts their values wherever only one side is rebuilt.", "r²SCAN+rVV10": 1.82, "ωB97M-V": 1.85}]}]}